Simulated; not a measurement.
{"formula": "AgBiSe2", "space_group": "P-3m1", "property": "effective masses", "method": {"name": "r²SCAN+rVV10 without spin–orbit coupling or phonons, as the bare bands' conductivity masses, averaged over each edge's carriers at 300 K", "program": "The DFT code and BoltzTraP2 26.3.1", "known_error": "Without spin–orbit coupling, masses in compounds of Tl, Pb, Bi, Po or At can be far off, and in our tests on two lead chalcogenides were about four times the measured ones or more."}, "notes": ["A carrier's mass is the harmonic mean over directions.", "The distance to the next band is the least at one k-point, among the states within 0.1 eV of the edge.", "Spin–orbit coupling on its heavy atoms can change the masses markedly.", "Coordinates of k are in the reciprocal axes of the conventional cell.", "The remaining notes are on the crystal's structure and ground state.", "A crystal with this formula and space group has been made, but this one began from another, predicted structure, and needn't have the same arrangement of atoms.", "r²SCAN+rVV10 puts Cu's and Ag's filled d levels too high, so such a compound's gap is typically 0.6 to 1.1 eV too narrow, and can close.", "With spin–orbit coupling a gap in r²SCAN+rVV10 is usually too narrow, so it needn't be nearer the real one than the gap without."], "values": {"electron_mass_mₑ": 0.19, "electron_masses_by_direction_mₑ": {"in the ab plane": 0.14, "along c": 0.82}, "electron_density_of_states_mass_mₑ": 0.24, "effective_density_of_conduction_states_at_300_K_per_cm3": 3e+18, "conduction_bottom_at": "A", "distance_to_the_next_conduction_band_eV": 1.57, "hole_mass_mₑ": 0.47, "hole_density_of_states_mass_mₑ": 2.9, "effective_density_of_valence_states_at_300_K_per_cm3": 1.2e+20, "valence_top_at": "near k = (0.1, 0.1, 0.5)", "distance_to_the_next_valence_band_eV": 0.96}, "structure": {"cell": {"a": 4.105, "c": 6.785}, "sites": [["Ag", "1a", 0, 0, 0], ["Bi", "1b", 0, 0, 0.5], ["Se", "2d", "1/3", "2/3", 0.2376]], "relaxed_in": "r²SCAN+rVV10", "starting_structure": "a calculated one from the Alexandria database"}, "ground_state": {"method": "r²SCAN+rVV10", "program": "dft", "energy_above_hull_meV_per_atom": 27, "magnetic_order": "none"}, "notes_on_the_results": {"notes": ["The valence band comes within 0.02 eV of its top at a point near k = (0.03, 0.13, 0.42) too.", "The interpolation failed our checks on a uniform k-mesh of 600 points, so these masses are from one of 1,728, with any finer points near the band edges.", "The remaining notes are on the crystal's structure and ground state.", "The crystal lies 27 meV per atom above another structure of this formula, one from the Materials Project in space group R-3m."]}, "run_times": {"this_property": ["r²SCAN+rVV10 single point with band energies, 10 runs (4 atoms, 288 k-points): from 5 s (bands at 1 k-point) to 15 s (bands at 320 k-points) on 4 vCPUs (AMD EPYC), summing to 1.8 min.", "r²SCAN+rVV10 single point with band energies, 2 runs (4 atoms, 288 k-points): 9 s (bands at 750 k-points) and 11 s (bands at 767 k-points) on 16 vCPUs (AMD EPYC).", "BoltzTraP2, band interpolation and Boltzmann transport (4 atoms, 3 bands, 591 irreducible k-points): 9 s on 4 vCPUs (AMD EPYC).", "BoltzTraP2, band interpolation and Boltzmann transport (4 atoms, 3 bands, 1,650 irreducible k-points): 40 s on 32 vCPUs (AMD EPYC).", "Together these used 35 vCPU-minutes."]}}